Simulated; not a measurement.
{"formula": "RbCaSb", "space_group": "P4/nmm", "property": "electric field gradients and quadrupole couplings", "method": {"name": "r²SCAN+rVV10", "program": "dft", "known_error": "In our tests on 74 crystals, 83 quadrupole couplings of various elements lay typically 10% from the measured ones, and within 25% four times in five, though small ones can be far off."}, "notes": ["The gradients are for atoms at rest. Vzz is the tensor's principal value of largest size. A coupling is the size of eQVzz/h, for the isotope's tabulated quadrupole moment Q (Stone, IAEA, INDC(NDS)-0833, 2021).", "Spin–orbit coupling is left out, which can move the gradients at and beside Sb. In our tests it moved some heavy elements' by next to nothing, and Bi's in Bi₂Se₃ by over half.", "The remaining notes are on the crystal's structure and ground state.", "The gap in r²SCAN+rVV10 is typically 20 to 30% too narrow, by our tests."], "structure": {"origin_choice": 2, "cell": {"a": 5.354, "c": 8.433}, "sites": [["Rb", "2c", 0.25, 0.25, 0.365], ["Ca", "2a", 0.75, 0.25, 0], ["Sb", "2c", 0.25, 0.25, 0.803]], "relaxed_in": "r²SCAN+rVV10", "starting_structure": "a calculated one from the Materials Project"}, "values": {"sites": {"Rb": {"Vzz_1e21_V_per_m2": -0.44, "asymmetry": 0.0, "isotope": "87Rb", "quadrupole_coupling_size_MHz": 1.42, "highest_NQR_line_MHz": 0.708}, "Ca": {"Vzz_1e21_V_per_m2": 1.53, "asymmetry": 0.0, "isotope": "43Ca", "quadrupole_coupling_size_MHz": 1.51, "highest_NQR_line_MHz": 0.323}, "Sb": {"Vzz_1e21_V_per_m2": 4.03, "asymmetry": 0.0, "Vzz_axis": "along c", "isotope": "121Sb", "quadrupole_coupling_size_MHz": 52.9, "highest_NQR_line_MHz": 15.9}}}, "ground_state": {"method": "r²SCAN+rVV10", "program": "dft", "energy_above_hull_meV_per_atom": 0, "magnetic_order": "none"}, "notes_on_the_results": {"notes": ["By Löwdin's projections, Sb's p orbital along the axis of Vzz holds 1.48 electrons, and the two across it 1.51 each on average. These counts move charge from anions to cations, so they compare only between sites with like neighbours, and to about 0.03 electron. In our tests an imbalance of under 0.2 electron followed the gradient poorly."]}, "run_times": {"this_property": ["r²SCAN+rVV10 single point with electric field gradients (6 atoms, 150 k-points): 10 s on 4 vCPUs (AMD EPYC).", "r²SCAN+rVV10 single point (6 atoms, 150 k-points): 13 s on 4 vCPUs (AMD EPYC).", "Together these used 92 vCPU-seconds."]}}